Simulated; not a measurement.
{"formula": "Lu2CuGe4O12", "space_group": "P-1", "property": "Bader charges", "method": {"name": "r²SCAN+U (U = 3 eV on Cu), with Bader's analysis of the density", "program": "our DFT code", "known_error": "In our tests on over 100 crystals, our DFT code's and VASP's mean charges of an element differed by 0.01 e in the median, and by about 0.3 e at most, in perchlorates, where our DFT code's match a calculation with all the electrons."}, "notes": ["Sites are numbered by element in the order of the structure's list, and are given only where an element's atoms differ by 0.05 e or more.", "A Bader charge is not an oxidation state: in a salt it's usually smaller, and in an alloy it also counts how the atoms share the space.", "Our own script averages the atoms' charges, and gives any maximum of the density on a bond between two like atoms of a non-metal or metalloid to those atoms.", "The remaining notes are on the crystal's structure and ground state.", "In our tests on ten oxides and oxychlorides of divalent Cu, the gap in r²SCAN with a U missed measured ones by 0.4 eV on average, and was from 1.0 too narrow to 0.4 too wide.", "r²SCAN+U can choose the wrong magnetic order, or give one to a crystal that really has none."], "caution": "The crystal's structure or ground state is in some doubt; see the notes after the results.", "values": {"mean_charges_e": {"Lu": 2.27, "Cu": 1.29, "Ge": 2.49, "O": -1.32}, "charges_of_unlike_sites_e": {"O1": -1.33, "O2": -1.35, "O3": -1.29, "O4": -1.3, "O5": -1.28, "O6": -1.34}, "mean_basin_volumes_Å3": {"Lu": 12.0, "Cu": 10.4, "Ge": 7.7, "O": 14.9}}, "structure": {"cell": {"a": 4.928, "b": 7.091, "c": 7.817, "alpha": 66.69, "beta": 87.38, "gamma": 77.64}, "sites": [["Lu", "2i", 0.0455, 0.769, 0.4528], ["Cu", "1a", 0, 0, 0], ["Ge", "2i", 0.4189, 0.3806, 0.792], ["Ge", "2i", 0.4608, 0.1632, 0.2254], ["O", "2i", 0.2154, 0.4248, 0.6003], ["O", "2i", 0.224, 0.0653, 0.3913], ["O", "2i", 0.2487, 0.013, 0.795], ["O", "2i", 0.2535, 0.7743, 0.1964], ["O", "2i", 0.2673, 0.2994, 0.0101], ["O", "2i", 0.4075, 0.6573, 0.7127]], "relaxed_in": "r²SCAN+U (U = 3 eV on Cu)", "starting_structure": "a calculated one from the Materials Project"}, "ground_state": {"method": "r²SCAN+U", "program": "our DFT code", "energy_above_hull_meV_per_atom": 25, "magnetic_order": "ferromagnetic", "kind_of_order_is_decided_in_this_method": false}, "notes_on_the_results": {"notes": ["The remaining notes are on the crystal's structure and ground state.", "The magnetic order is undecided, since the lowest states are too close to rank with confidence.", "The gap depends on the order: in r²SCAN+U and on the same k-points, another state, with opposed spins and no net moment, has a gap that is 0.11 eV wider."]}, "run_times": {"this_property": ["Our DFT code, r²SCAN+U single point with Bader charges (19 atoms, 160 k-points, spin-polarised): 76 s on 16 vCPUs (Intel Xeon)."]}}